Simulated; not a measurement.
{"material": "amorphous SiO₂/largely crystalline HfO₂ with an oxide layer of 50% Dy and 50% Sm", "family": "dipole layers between amorphous silica and largely crystalline hafnia", "design": {"dopant": "Dy", "codopant": "Sm", "share": 50}, "added_cations_1e14_per_cm2": {"Dy": 3.63, "Sm": 3.63}, "method": "Learned potentials made this structure. NEP89 quenched the two films, and PET-MAD relaxed them, and then, with every mass set to 25 u, melted the middle of the stack at 5000 K, held it at 3200 K for 4.5 ps, cooled it to 1400 K in 9 ps and then to 100 K, and relaxed it. r²SCAN in our DFT code at 500 eV (PAW, Γ point, dipole correction) then relaxed it for up to 12 steps, towards 0.12 eV/Å. Atoms tagged 0 stayed where the potentials put them, and those tagged 2 moved as one body. The undoped stacks' and crystalline oxides' values were calculated beforehand in our DFT code, with the same PAW files. A threshold shift is the vacuum step of a blank, which is the same stack with a layer of HfO₂, less this stack's. The learned potential is poor for open 4f shells, so it melted Y in place of Dy, and only the DFT relaxation tells the two apart. There Dy is trivalent, with its 4f electrons held in the core, so their levels are left out of the gap. The learned potential is poor for open 4f shells, so it melted Y in place of Sm, and only the DFT relaxation tells the two apart. There Sm is trivalent, with its 4f electrons held in the core, so their levels are left out of the gap.", "check_against_measurements": "This method missed its check: for six elements, differences between mean shifts were 0.32 V off, where 0.25 was allowed and predicting no change gives 0.44. That supports a large change's direction, and not its size. The other quantities are unchecked. Measured with Dy alone, in other stacks: about −0.25 V from a 1 nm cap, of which an unknown share reached the interface (Van Elshocht et al., Journal of Vacuum Science and Technology B 27, 209, 2009). No measured shift was compared for Sm.", "limits": "There is no silicon channel, gate metal or fixed charge, and the layer was put at the interface by hand. The potentials have no explicit long-range electrostatics. PET-MAD's energies favour large dipoles more than r²SCAN's do, so it probably exaggerates differences between layers. The slab's free faces can set its gap. The melt's height is fixed by an assumed volume for each oxide, which the added thickness mostly repeats.", "note": "This is one small glass. Its step scatters from glass to glass by 0.6 to 1.2 V, depending on the layer, so only the mean of many is a prediction. A state's shares are as our DFT code divides it among the atoms, and another division would give other shares.", "caution": "Some of these results are doubtful; see the notes after them.", "zero_of_the_shifts": "The blank only adds HfO₂ to HfO₂, which should shift nothing, yet its vacuum step lies 0.26 ± 0.05 V from that of the stack with no layer, for an unknown cause. So the zero of these shifts is unsure by about that much, and those from the blank were mostly more negative than the measured ones.", "threshold_shift_of_all_cells_V": {"mean": -0.524, "standard_error": 0.077, "cells": 128, "mean_from_the_stack_with_no_layer": -0.259}, "r2SCAN": {"vacuum_step_hafnia_less_silica_eV": -0.687, "slab_gap_eV": 3.939, "highest_filled_state_shares": {"O": 0.95, "Si": 0.0, "Hf": 0.04, "Dy": 0.0, "Sm": 0.0}, "lowest_empty_state_shares": {"O": 0.47, "Si": 0.03, "Hf": 0.43, "Dy": 0.06, "Sm": 0.01}, "threshold_shift_V": -1.699, "largest_force_left_eV_per_angstrom": 0.118, "dopants": {"Dy": {"effective_coordination_number": 4.82, "oxygen_bond_angstrom": 2.256, "share_of_its_oxygens_on_Si": 0.52, "share_of_its_oxygens_on_Hf": 0.52}, "Sm": {"effective_coordination_number": 5.48, "oxygen_bond_angstrom": 2.337, "share_of_its_oxygens_on_Si": 0.55, "share_of_its_oxygens_on_Hf": 0.59}}, "Si_O_Si_bridges": 40, "oxygens_on_one_Si": 16, "O_O_bonds": 0}, "structure_from_the_learned_potentials": {"cell_angstrom": [10.5, 10.5, 29.0], "elements": "O Si Si Si O O O Si O O O Si Si O Si O Si Si Si O Si O O Si O O O Si Si O O O O O Si O O Si O O Si O O O O Si O O Si O O O O Si O Si O O O Si Si O O Si O O O O O O O O Hf O O Hf O O O O Hf O O Hf Hf O Hf O O O Hf O Hf O O O O O Hf O Hf O O O Hf O O Hf O O Hf Hf O O Hf O O O O Hf Hf O O O O Hf O Hf O O Hf O O O Hf O O O Hf O Hf O O Hf O Dy Sm O O Dy Dy O O O O O Sm O O Sm Dy Sm O O", "tags": "11100011111001000110111001011001110001011000001100101011000001110010000121212211121221122211111221212111221211112122221122111122221211222222112111111111111111111111", "positions_angstrom": [[2.79, 6.78, 13.454], [4.071, 3.453, 11.428], [6.388, 7.325, 9.112], [1.159, 3.825, 5.871], [6.919, 7.622, 5.887], [6.469, 1.469, 6.108], [10.125, 4.688, 9.998], [10.029, 5.881, 11.178], [7.418, 8.226, 12.698], [3.756, 9.836, 11.197], [5.329, 8.351, 9.79], [8.874, 3.632, 6.197], [10.361, 4.846, 8.372], [1.293, 4.5, 13.663], [3.841, 4.795, 5.675], [1.033, 4.197, 7.458], [7.846, 0.888, 6.786], [7.283, 0.574, 9.923], [4.611, 9.8, 9.859], [4.77, 3.497, 5.276], [8.495, 8.662, 11.582], [9.826, 0.934, 10.045], [1.1, 6.25, 11.656], [8.081, 8.376, 6.771], [1.217, 0.791, 8.108], [6.827, 6.324, 10.286], [1.856, 8.238, 7.289], [4.971, 0.62, 16.828], [0.437, 0.004, 9.248], [8.982, 2.022, 6.49], [10.392, 9.069, 8.741], [5.692, 3.496, 11.887], [5.454, 6.216, 13.83], [9.383, 7.402, 10.987], [2.26, 1.358, 7.005], [3.602, 4.779, 7.274], [3.718, 9.927, 8.498], [6.718, 2.223, 12.386], [2.317, 4.683, 5.083], [7.552, 1.774, 11.023], [2.133, 5.447, 12.741], [7.567, 8.204, 8.33], [1.594, 2.268, 5.856], [10.159, 4.002, 5.245], [4.715, 6.122, 5.353], [6.066, 3.047, 6.159], [4.456, 8.693, 13.586], [5.668, 0.514, 9.817], [0.318, 7.854, 7.764], [0.245, 6.421, 8.538], [1.156, 10.214, 10.738], [8.157, 9.908, 6.23], [9.597, 9.714, 12.266], [4.162, 3.597, 8.217], [10.455, 1.566, 12.723], [4.227, 7.201, 14.261], [7.372, 3.883, 5.635], [3.384, 2.216, 7.818], [7.768, 0.681, 8.371], [3.17, 9.232, 7.122], [5.41, 7.195, 6.363], [4.054, 3.702, 9.809], [7.807, 9.64, 10.504], [10.373, 0.502, 11.555], [5.585, 6.609, 7.878], [2.811, 0.039, 6.229], [3.391, 4.856, 11.926], [9.612, 7.793, 6.644], [8.996, 4.578, 7.519], [4.389, 8.449, 6.431], [5.712, 3.369, 7.731], [3.373, 2.224, 12.137], [4.315, 10.485, 23.489], [8.258, 7.376, 17.575], [5.787, 10.486, 22.104], [2.675, 3.534, 19.635], [3.022, 8.743, 23.861], [8.308, 6.985, 21.909], [0.708, 6.748, 17.594], [9.924, 0.052, 16.656], [0.757, 1.635, 16.94], [8.311, 3.486, 21.91], [6.75, 8.408, 15.558], [4.315, 3.486, 23.491], [6.899, 5.239, 22.395], [4.195, 2.1, 19.375], [6.356, 9.621, 14.038], [5.782, 6.987, 22.101], [0.216, 1.735, 23.912], [0.216, 8.737, 23.914], [5.758, 3.425, 18.767], [9.533, 5.568, 19.584], [8.818, 3.672, 19.903], [6.724, 1.813, 20.218], [9.658, 8.301, 19.861], [3.062, 10.487, 21.903], [5.463, 8.735, 23.917], [5.942, 7.043, 18.796], [9.567, 3.486, 23.492], [8.286, 10.298, 18.68], [1.649, 5.24, 22.39], [1.616, 3.105, 18.017], [6.123, 4.564, 17.045], [1.694, 9.737, 13.423], [1.652, 1.738, 22.388], [0.531, 6.989, 22.099], [7.026, 8.712, 20.382], [6.902, 1.736, 22.397], [9.596, 8.324, 15.374], [9.707, 1.904, 20.025], [6.38, 10.42, 19.556], [7.846, 6.967, 19.641], [5.787, 3.487, 22.104], [7.091, 5.042, 20.238], [1.651, 8.738, 22.387], [0.536, 10.488, 22.098], [0.214, 5.237, 23.914], [5.46, 5.237, 23.917], [1.015, 0.169, 18.643], [9.672, 6.658, 16.355], [9.565, 6.987, 23.491], [8.313, 10.48, 21.911], [4.033, 7.139, 15.837], [1.681, 1.17, 15.274], [1.767, 5.364, 20.253], [9.915, 10.465, 19.816], [3.06, 3.488, 21.907], [9.57, 10.484, 23.49], [8.274, 5.239, 23.865], [8.276, 1.738, 23.866], [8.169, 9.519, 16.678], [3.02, 5.242, 23.86], [5.643, 2.096, 17.079], [1.977, 8.461, 20.123], [6.901, 8.736, 22.394], [3.056, 6.996, 21.905], [0.535, 3.489, 22.099], [3.024, 1.739, 23.86], [4.312, 6.988, 23.49], [5.464, 1.736, 23.917], [0.626, 6.96, 19.535], [3.526, 0.379, 17.513], [8.274, 8.736, 23.867], [2.955, 0.279, 19.459], [7.893, 3.234, 18.268], [2.344, 8.506, 11.953], [7.587, 3.212, 16.112], [5.978, 0.891, 12.922], [8.81, 5.105, 15.434], [6.884, 5.673, 12.33], [10.36, 10.339, 14.524], [4.294, 4.758, 19.281], [4.916, 0.289, 15.24], [9.128, 5.202, 12.331], [4.533, 9.502, 19.739], [6.132, 10.146, 17.517], [3.285, 0.715, 13.72], [7.608, 3.034, 13.5], [9.814, 2.585, 15.83], [5.955, 6.652, 16.667], [4.126, 7.241, 19.927], [9.878, 3.557, 13.837], [7.917, 0.109, 14.946], [1.904, 1.765, 20.401]]}, "structure_after_r2SCAN": {"cell_angstrom": [10.5, 10.5, 29.0], "elements": "O Si Si Si O O O Si O O O Si Si O Si O Si Si Si O Si O O Si O O O Si Si O O O O O Si O O Si O O Si O O O O Si O O Si O O O O Si O Si O O O Si Si O O Si O O O O O O O O Hf O O Hf O O O O Hf O O Hf Hf O Hf O O O Hf O Hf O O O O O Hf O Hf O O O Hf O O Hf O O Hf Hf O O Hf O O O O Hf Hf O O O O Hf O Hf O O Hf O O O Hf O O O Hf O Hf O O Hf O Dy Sm O O Dy Dy O O O O O Sm O O Sm Dy Sm O O", "tags": "11100011111001000110111001011001110001011000001100101011000001110010000121212211121221122211111221212111221211112122221122111122221211222222112111111111111111111111", "positions_angstrom": [[2.875, 6.707, 13.489], [4.124, 3.439, 11.391], [6.391, 7.323, 9.103], [1.159, 3.825, 5.871], [6.919, 7.622, 5.887], [6.469, 1.469, 6.108], [10.198, 4.646, 9.989], [10.121, 5.848, 11.156], [7.504, 8.048, 12.548], [3.801, 9.871, 11.21], [5.315, 8.333, 9.794], [8.874, 3.632, 6.197], [10.361, 4.846, 8.372], [1.43, 4.468, 13.744], [3.841, 4.795, 5.675], [1.033, 4.197, 7.458], [7.846, 0.888, 6.786], [7.308, 0.527, 9.907], [4.624, 9.801, 9.855], [4.77, 3.497, 5.276], [8.586, 8.577, 11.484], [9.928, 0.892, 10.089], [1.19, 6.167, 11.661], [8.081, 8.376, 6.771], [1.217, 0.791, 8.108], [6.869, 6.305, 10.232], [1.856, 8.238, 7.289], [5.143, 0.126, 16.727], [0.49, -0.03, 9.246], [8.982, 2.022, 6.49], [10.392, 9.069, 8.741], [5.74, 3.432, 11.828], [5.542, 6.034, 13.779], [9.5, 7.353, 10.871], [2.26, 1.358, 7.005], [3.602, 4.779, 7.274], [3.718, 9.927, 8.498], [6.747, 2.154, 12.308], [2.317, 4.683, 5.083], [7.602, 1.739, 10.96], [2.222, 5.392, 12.769], [7.567, 8.204, 8.33], [1.594, 2.268, 5.856], [10.159, 4.002, 5.245], [4.715, 6.122, 5.353], [6.066, 3.047, 6.159], [4.592, 8.504, 13.406], [5.697, 0.488, 9.795], [0.318, 7.854, 7.764], [0.245, 6.421, 8.538], [1.249, 10.07, 10.678], [8.157, 9.908, 6.23], [9.644, 9.624, 12.222], [4.162, 3.597, 8.217], [10.681, 1.397, 12.716], [4.36, 7.079, 14.213], [7.372, 3.883, 5.635], [3.384, 2.216, 7.818], [7.768, 0.681, 8.371], [3.17, 9.232, 7.122], [5.41, 7.195, 6.363], [4.068, 3.762, 9.79], [7.85, 9.598, 10.473], [10.518, 0.358, 11.545], [5.585, 6.609, 7.878], [2.811, 0.039, 6.229], [3.478, 4.832, 11.942], [9.612, 7.793, 6.644], [8.996, 4.578, 7.519], [4.389, 8.449, 6.431], [5.712, 3.369, 7.731], [3.38, 2.198, 12.007], [4.604, 10.081, 23.241], [8.512, 7.105, 17.344], [6.076, 10.082, 21.856], [2.954, 3.109, 19.432], [3.311, 8.339, 23.613], [8.596, 6.581, 21.662], [0.955, 6.461, 17.352], [10.052, -0.258, 16.569], [0.938, 1.29, 16.884], [8.6, 3.082, 21.663], [6.984, 8.143, 15.274], [4.604, 3.082, 23.244], [7.188, 4.835, 22.148], [4.46, 1.728, 19.196], [6.499, 9.455, 13.93], [6.071, 6.583, 21.854], [0.505, 1.332, 23.664], [0.504, 8.333, 23.666], [5.994, 3.025, 18.594], [9.806, 5.206, 19.309], [9.084, 3.314, 19.644], [6.994, 1.394, 20.016], [9.918, 7.92, 19.634], [3.351, 10.083, 21.655], [5.752, 8.331, 23.669], [6.25, 6.576, 18.562], [9.856, 3.082, 23.244], [8.431, 9.934, 18.506], [1.938, 4.836, 22.142], [1.834, 2.786, 17.835], [6.187, 4.031, 16.802], [1.764, 9.532, 13.269], [1.941, 1.334, 22.141], [0.82, 6.585, 21.851], [7.28, 8.315, 20.142], [7.191, 1.332, 22.149], [9.778, 8.109, 15.147], [9.98, 1.548, 19.682], [6.539, 10.012, 19.379], [8.114, 6.586, 19.408], [6.076, 3.083, 21.857], [7.369, 4.641, 20.017], [1.94, 8.334, 22.139], [0.825, 10.084, 21.85], [0.502, 4.834, 23.666], [5.749, 4.833, 23.67], [1.185, -0.272, 18.486], [9.927, 6.43, 16.11], [9.854, 6.583, 23.244], [8.602, 10.076, 21.663], [4.27, 7.044, 15.795], [1.87, 0.831, 15.238], [2.054, 5.001, 20.003], [10.062, 10.075, 19.641], [3.349, 3.084, 21.66], [9.859, 10.08, 23.243], [8.562, 4.835, 23.617], [8.565, 1.334, 23.618], [8.329, 9.204, 16.534], [3.309, 4.838, 23.613], [5.914, 1.533, 17.035], [2.237, 8.122, 19.898], [7.189, 8.333, 22.147], [3.344, 6.592, 21.658], [0.823, 3.085, 21.851], [3.312, 1.335, 23.612], [4.601, 6.584, 23.242], [5.752, 1.332, 23.67], [0.887, 6.585, 19.293], [3.703, -0.074, 17.409], [8.562, 8.332, 23.62], [3.096, -0.285, 19.32], [8.105, 2.89, 18.057], [2.526, 8.328, 11.875], [7.684, 2.564, 15.875], [6.007, 0.824, 12.851], [8.951, 4.886, 15.327], [6.992, 5.634, 12.255], [10.511, 10.185, 14.448], [4.551, 4.391, 19.12], [5.058, -0.064, 15.125], [9.209, 5.199, 12.305], [4.757, 9.012, 19.554], [6.269, 9.585, 17.353], [3.447, 0.548, 13.527], [7.686, 2.905, 13.398], [10.023, 2.202, 15.672], [6.271, 6.191, 16.362], [4.391, 6.726, 19.657], [10.012, 3.42, 13.777], [7.968, 0.011, 14.922], [2.166, 1.337, 20.16]]}, "notes_on_the_results": {"known_limit": "Where our DFT code holds a lanthanide's 4f shell in the core, it uses pslibrary's PAW files with an added f projector. That projector was set by agreement with VASP, so a repeat in VASP isn't wholly independent. "}, "run_times": ["melt and quench of 2 cells with the learned potential PET-MAD, 64 runs (164 atoms): 3,714 to 6,602 s each on 4 vCPUs (AMD EPYC).", "r²SCAN relaxation in our DFT code, 128 runs (164 atoms): 125 to 1,239 s each on 16 vCPUs (AMD EPYC, Intel Xeon).", "HSE06 single point in our DFT code, 4 runs (164 atoms): 522 to 854 s each on 16 vCPUs (AMD EPYC, Intel Xeon)."]}